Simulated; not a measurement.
{"formula": "Rh2SiSb", "space_group": "Pmc2_1", "property": "plasma frequency and Fermi velocity", "method": {"name": "r²SCAN", "program": "The DFT code and BoltzTraP2 26.3.1", "known_error": "In our tests on 28 metals, its plasma frequencies missed the measured ones by 13% in the median and were mostly too high, most of all in the magnets Fe and FeSn, at 1.7 and 2.6 times the measured."}, "notes": ["BoltzTraP2 interpolated the bands from 270 irreducible k-points. The sums over the Fermi surface are at 300 K, without spin–orbit coupling. The plasma frequency is Drude's, unscreened. All electrons are taken to have one mean free path λ, which isn't calculated. Correlations that make electrons heavier are left out."], "structure": {"cell": {"a": 3.632, "b": 6.45, "c": 5.641}, "sites": [["Rh", "2a", 0, 0.0859, 0], ["Rh", "2b", 0.5, 0.4691, 0.0283], ["Si", "2a", 0, 0.3574, 0.7327], ["Sb", "2b", 0.5, 0.1627, 0.3362]], "relaxed_in": "r²SCAN", "starting_structure": "a calculated one from the Open Quantum Materials Database"}, "values": {"plasma_frequency_eV": 3.7, "rms_fermi_velocity_1e5_m_per_s": 7.57, "resistivity_times_mean_free_path_1e-16_ohm_m2": 28.5, "lowest_plasma_frequency_eV": 2.7, "highest_plasma_frequency_eV": 5.14, "resistivity_times_mean_free_path_along_best_axis_1e-16_ohm_m2": 14.9, "resistivity_times_mean_free_path_along_worst_axis_1e-16_ohm_m2": 54.1}, "ground_state": {"method": "r²SCAN", "program": "dft", "energy_above_hull_meV_per_atom": 96, "magnetic_order": "none"}, "notes_on_the_results": {"notes": ["The plasma frequency is 5.14 eV along a, 2.72 along b and 2.70 along c, with a root mean square of 3.70. On their own k-mesh, these sums have 0.15 states per eV and atom at the Fermi level.", "The resistivity times λ is 14.9 × 10⁻¹⁶ Ω m² along a, 50.2 along b and 54.1 along c, with a harmonic mean of 28.5."]}, "run_times": {"this_property": ["r²SCAN single point with band energies (8 atoms, 320 k-points, bands at 105 k-points): 14 s on 4 vCPUs (AMD EPYC).", "r²SCAN single point with band energies, 2 runs (8 atoms, 320 k-points): 14 s (bands at 270 k-points) and 17 s (bands at 320 k-points) on 16 vCPUs (Intel Xeon).", "BoltzTraP2, band interpolation and Boltzmann transport, 2 runs (8 atoms): 5 s (4 bands, 105 irreducible k-points) and 6 s (5 bands, 270 irreducible k-points) on 4 vCPUs (Intel Xeon).", "Together these used 9.9 vCPU-minutes."]}}